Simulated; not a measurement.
{"formula": "TaMnRuPt", "space_group": "Pmmm", "property": "plasma frequency and Fermi velocity", "method": {"name": "r²SCAN", "program": "The DFT code and BoltzTraP2 26.3.1", "known_error": "In our tests on 28 metals, its plasma frequencies missed the measured ones by 13% in the median and were mostly too high, most of all in the magnets Fe and FeSn, at 1.7 and 2.6 times the measured."}, "notes": ["BoltzTraP2 interpolated the bands from 2736 irreducible k-points. The sums over the Fermi surface are at 300 K, without spin–orbit coupling. The plasma frequency is Drude's, unscreened. All electrons are taken to have one mean free path λ, which isn't calculated. Correlations that make electrons heavier are left out.", "These are the figures of the magnetic order that is given, and can change much with that order.", "The remaining notes are on the crystal's structure and ground state.", "r²SCAN can give a metal moments that are too large, or that the real one lacks, and can choose the wrong order."], "caution": "The crystal's structure or ground state is in some doubt; see the notes after the results.", "values": {"plasma_frequency_eV": 3.27, "rms_fermi_velocity_1e5_m_per_s": 3.41, "resistivity_times_mean_free_path_1e-16_ohm_m2": 18.5, "lowest_plasma_frequency_eV": 1.46, "highest_plasma_frequency_eV": 4.18, "resistivity_times_mean_free_path_along_best_axis_1e-16_ohm_m2": 12.2, "resistivity_times_mean_free_path_along_worst_axis_1e-16_ohm_m2": 101}, "structure": {"cell": {"a": 3.641, "b": 3.923, "c": 4.191}, "sites": [["Ta", "1a", 0, 0, 0], ["Mn", "1g", 0, 0.5, 0.5], ["Ru", "1f", 0.5, 0.5, 0], ["Pt", "1d", 0.5, 0, 0.5]], "relaxed_in": "r²SCAN", "starting_structure": "a calculated one from the Alexandria database"}, "ground_state": {"method": "r²SCAN", "program": "dft", "energy_above_hull_meV_per_atom": 86, "magnetic_order": "antiferromagnetic"}, "notes_on_the_results": {"notes": ["The plasma frequency is 4.18 eV along a, 3.54 along b and 1.46 along c, with a root mean square of 3.27. On their own k-mesh, these sums have 0.53 states per eV and atom at the Fermi level.", "The resistivity times λ is 12.2 × 10⁻¹⁶ Ω m² along a, 14.3 along b and 101 along c, with a harmonic mean of 18.5.", "The remaining notes are on the crystal's structure and ground state.", "In its magnetic order, a distortion shifts atoms by up to 0.02 Å, which is averaged out in the structure that is given."]}, "run_times": {"this_property": ["r²SCAN single point with band energies, 19 runs (16 atoms, 896 k-points, spin-polarised): from 67 s (bands at 342 k-points) to 2.5 min (bands at 320 k-points) on 16 vCPUs (AMD EPYC), summing to 32 min.", "BoltzTraP2, band interpolation and Boltzmann transport, 5 runs (16 atoms): from 6 s (24 bands, 405 irreducible k-points) to 68 s (26 bands, 2,736 irreducible k-points) on 4 vCPUs (AMD EPYC), summing to 1.8 min.", "Together these used 8.8 vCPU-hours."]}}